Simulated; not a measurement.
{"material": "amorphous Ti₆₆Hf₁₉Y₁₅ oxide", "nominal_atomic_percent": {"Hf": 6.5, "O": 65.81, "Ti": 22.56, "Y": 5.13}, "how_its_cells_were_made": "The learned potential PET-MAD-S 1.6 cooled 6 melts of about 100 atoms (starting temperature 3000 to 3400 K) at 67 to 75 K/ps, with its pressure corrected to DFT's, to 45% of their starting temperature, and then to 300 K in a few ps. VASP, in r²SCAN+rVV10 without spin, then relaxed each glass's atoms and volume at 0 K. Springs kept the hot anions from pairing. So fast a quench leaves more disorder than a real glass has, and the composition may really crystallise or unmix.", "cell": "Number 6 of 6. One cell's values scatter about the glass's.", "atoms_in_the_cell": {"Hf": 7, "O": 66, "Ti": 23, "Y": 4}, "structure": {"method": "A learned potential's quench, last relaxed in r²SCAN+rVV10 by our DFT code.", "cubic_cell_side_angstrom": 10.479, "positions_angstrom": {"Hf": [[8.36, 0.11, 4.85], [6.49, 5.14, 3.98], [2.45, 10.2, 6.47], [4.37, 2.81, 8.06], [6.76, 8.07, 3.15], [6.93, 5.56, 8.4], [7.53, 3.34, 6.26]], "O": [[3.6, 8.02, 1.11], [5.46, 1.02, 8.61], [1.15, 8.69, 6.74], [5.38, 0.26, 0.81], [7.81, 9.76, 9.61], [0.0, 5.2, 9.96], [5.26, 1.1, 3.42], [3.52, 4.11, 6.57], [2.68, 6.79, 9.15], [7.09, 9.03, 5.38], [0.61, 2.41, 3.19], [8.88, 1.56, 3.65], [2.46, 7.82, 3.48], [1.41, 6.44, 1.09], [0.28, 6.65, 4.41], [4.88, 8.63, 3.33], [9.58, 7.32, 2.05], [0.34, 0.11, 8.91], [5.17, 8.78, 9.38], [8.22, 4.13, 4.45], [8.53, 7.02, 9.67], [9.41, 3.57, 1.4], [3.14, 4.35, 8.93], [1.13, 1.26, 6.4], [7.53, 9.92, 2.99], [5.76, 6.92, 4.94], [2.76, 6.47, 5.79], [5.94, 6.42, 10.07], [4.13, 5.66, 3.7], [8.04, 6.77, 4.17], [0.25, 8.38, 10.08], [2.57, 10.41, 0.29], [9.91, 9.32, 4.31], [7.43, 4.5, 10.24], [6.41, 6.17, 2.23], [5.96, 3.76, 2.46], [4.94, 6.17, 7.79], [1.87, 5.05, 3.19], [0.63, 1.51, 0.78], [9.34, 0.01, 1.15], [7.2, 5.49, 6.34], [0.98, 5.71, 7.39], [8.8, 4.54, 8.01], [6.2, 3.67, 7.89], [7.42, 1.69, 1.41], [9.03, 0.06, 6.89], [4.1, 1.34, 6.46], [4.08, 8.99, 5.86], [1.9, 3.8, 0.8], [8.94, 2.12, 9.22], [9.39, 2.64, 6.42], [3.39, 9.9, 8.17], [7.07, 7.8, 7.76], [3.52, 1.79, 1.85], [3.24, 2.85, 4.35], [3.93, 5.57, 0.81], [6.79, 1.36, 5.8], [1.1, 9.43, 2.08], [5.17, 3.2, 0.19], [0.68, 3.05, 8.34], [9.41, 7.3, 6.6], [3.21, 1.81, 9.37], [2.4, 0.3, 4.4], [1.0, 3.94, 5.34], [6.86, 8.47, 1.13], [5.72, 3.61, 5.13]], "Ti": [[0.71, 10.12, 0.38], [0.76, 7.03, 6.12], [0.04, 4.09, 7.12], [6.97, 8.17, 9.83], [10.08, 6.89, 0.35], [4.23, 0.13, 9.64], [2.87, 4.64, 4.74], [3.28, 5.73, 7.56], [2.89, 6.37, 2.27], [7.49, 10.35, 1.08], [5.49, 2.05, 1.62], [4.17, 7.27, 10.11], [10.07, 1.37, 7.84], [0.28, 8.21, 3.23], [9.08, 3.76, 9.92], [5.0, 1.95, 4.92], [2.37, 2.08, 0.53], [1.58, 1.97, 4.63], [1.92, 5.14, 10.16], [4.07, 7.59, 4.7], [9.5, 1.8, 1.97], [7.68, 7.26, 5.93], [5.81, 4.84, 0.89]], "Y": [[9.53, 8.82, 8.23], [10.19, 4.56, 3.45], [5.74, 9.8, 7.16], [3.37, 9.96, 2.43]]}}, "density": {"method": "The volume that VASP's r²SCAN+rVV10 gave after the learned potential's quench.", "known_error": "It was 4% from the measured density (root mean square) in 45 oxide glasses and dense films.", "g_per_cm3": 5.43}, "thermal_conductivity": {"method": "Calculated by the harmonic theory of Allen and Feldman, in r²SCAN+rVV10 without spin, by our plane-wave PAW DFT code. That relaxed the cell's atoms again at its volume, to 0.003 eV/Å, and found its force constants by perturbation theory, at 500 eV and Γ. They were interpolated to 4×4×4 wavevectors, with the long-ranged forces of the Born charges. A mode's diffusivity sums its couplings to the others by the heat flux, and we gave that sum's delta function a Gaussian's standard deviation of 1.2 meV, which is four spacings of the lower half of the modes. The modes have Bose–Einstein statistics, and the structure is frozen at every temperature. Anharmonicity, the long free paths of sound waves, any electrons' heat and a film's interfaces are left out.", "known_error": "It usually reads low, and it failed its check on films. For about 55 bulk oxide glasses at room temperature, it gave a median 0.8 of the measured value, and 0.65 to 1.1 for eight in ten. About a quarter of those were measured as diffusivities, which we multiplied by our own heat capacities. For 19 oxide and nitride films the median was 0.8 too, but that range was 0.5 to 1.6, and it predicted the changes between one laboratory's films no better than assuming none. In–Zn and In–Ga–Zn oxides read 0.45 to 0.75, and no oxide of Hf or Zr could be checked. Other temperatures are nearly unchecked, and the cold values can be much lower still, as Si₃N₄'s was at 100 K.", "at_300_k_w_per_m_k": 1.02, "along_x_y_and_z_at_300_k_w_per_m_k": [0.97, 1.02, 1.09], "by_temperature_w_per_m_k": {"100 K": 0.436, "150 K": 0.655, "200 K": 0.82, "250 K": 0.939, "300 K": 1.02, "400 K": 1.13, "500 K": 1.19, "600 K": 1.23}}, "dielectric_response": {"method": "Perturbation theory in r²SCAN+rVV10 by our DFT code, on a shifted 2×2×2 mesh, with the ions' part from the harmonic modes at Γ. One soft mode can dominate that part in a cell.", "known_error": "These weren't themselves checked against measurements. In 356 oxide cells both constants were a median 2% above those of a method in VASP, whose static constant erred by about 25% against measured oxides. That one was 1.6 to 1.8 times too high for five of nine films with much La or Zr, and only 0.4 to 0.6 of the four highest measured constants, those of Nb₂O₅, SrTa₂O₆, LaLuO₃ and a bismuth borate.", "electronic_dielectric_constant": 5.16, "static_dielectric_constant": 28.1, "mean_born_charges_e": {"Hf": 5.38, "O": -2.58, "Ti": 5.05, "Y": 4.12}}, "run_times": ["r²SCAN+rVV10 relaxation, perturbation theory with a field and Allen–Feldman sums in our DFT code (100 atoms): 652 s on 16 vCPUs (AMD EPYC)."]}